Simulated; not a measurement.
{"formula": "Cs3HfF7", "space_group": "Cm", "property": "orbital make-up of the electronic states", "method": {"name": "r²SCAN, with Löwdin's projections of the states", "program": "our DFT code", "known_error": "In our tests on 61 crystals, our DFT code and VASP agreed within 0.05 eV on a centre and 1 point on a share nine times in ten, but another choice of orbitals often changes a share by 10 to 60% of itself, and typically moves a centre by 0.1 eV, or by 0.3 for an early metal's d and 0.7 for a metal's p."}, "notes": ["Our DFT code projects the states on free atoms' orbitals, made orthogonal by Löwdin's method, and our own script averages over energy, so counts and shares are approximate.", "A shell's centre is the mean energy of the middle 80% of its filled states, over all its element's atoms, and its marks are the means around their 10% and 90% points. Its count includes its share of the bonds, so a formally empty shell has one too.", "What a shell has below the lowest energy that is counted, as in the 2s bands of N, O and F, is left out, so its count can be short.", "Energies are from the valence-band top, and states are counted down to −12 eV, or −17 for Cs 5p. A shell may have gaps between its marks, so its centre is a mean and needn't be a level. Weight in a distant band can pull a mark far out, and the centre too.", "The shares of the highest filled and the lowest empty state are means over any states that are degenerate with them. Those within 0.3 eV can differ, since a flatter band nearby can outweigh that state.", "The empty d shell of Cs isn't projected on, so the other atoms' shares take in part of that weight.", "These states are calculated without spin–orbit coupling, which would split Cs 5p and Hf 5d.", "The remaining notes are on the crystal's structure and ground state.", "The gap of a halide in r²SCAN is typically 25 to 35% too narrow, by our tests."], "caution": "Some of these results are doubtful; see the notes after them.", "structure": {"cell": {"a": 9.888, "b": 9.956, "c": 6.761, "beta": 135.44}, "sites": [["Cs", "2a", 0, 0, 0], ["Cs", "4b", -0.0336, 0.2508, 0.4469], ["Hf", "2a", 0.4817, 0, -0.0485], ["F", "2a", 0.3143, 0, 0.0242], ["F", "2a", 0.6436, 0, -0.1317], ["F", "2a", 0.7495, 0, 0.3717], ["F", "4b", 0.0429, 0.3015, 0.0852], ["F", "4b", 0.288, 0.1207, 0.599]], "relaxed_in": "r²SCAN", "starting_structure": "a calculated one from the Alexandria database"}, "values": {"filled_shells": {"Cs 5p": {"electrons_per_atom": 5.9, "centre_eV": -5.35, "lower_mark_eV": -5.8, "upper_mark_eV": -4.2}, "Hf 5d": {"electrons_per_atom": 1.4, "centre_eV": -2.85, "lower_mark_eV": -4.0, "upper_mark_eV": -2.4}, "F 2p": {"electrons_per_atom": 5.7, "centre_eV": -1.79, "lower_mark_eV": -3.2, "upper_mark_eV": -0.5}}, "shares_within_0.3_eV_of_the_valence_band_top_percent": {"F 2p": 99, "the rest": 1}, "shares_within_0.3_eV_of_the_conduction_band_bottom_percent": {"Hf 5d": 2, "F 2p": 1, "the rest": 97}, "shares_of_the_highest_filled_state_percent": {"F 2p": 99, "the rest": 1}, "shares_of_the_lowest_empty_state_percent": {"Hf 5d": 2, "the rest": 98}}, "ground_state": {"method": "r²SCAN", "program": "our DFT code", "energy_above_hull_meV_per_atom": 4, "magnetic_order": "none"}, "repeats": [{"of": "the analysis of the shells", "report": ["Our own script projected VASP's r²SCAN states of our DFT code's structure on free atoms' orbitals, made orthogonal by Löwdin's method, so counts and shares are approximate.", "Filled states per atom, of the shells that this analysis covers, with their centre, and in brackets their mean energies around the 10% and the 90% mark: Cs 5p, 5.9 electrons at −5.36 eV (−5.79 to −4.20); Hf 5d, 1.4 electrons at −2.85 eV (−3.99 to −2.43); F 2p, 5.7 electrons at −1.80 eV (−3.18 to −0.54).", "Energies are from the valence-band top, and states are counted down to −12 eV, or −17 for Cs 5p. A shell may have gaps between its marks, and a little weight in a distant band can pull either one far out.", "The highest energy at which Cs 5p holds most of the states is −4.95 eV, and the next band begins 1.30 eV above that."]}, {"of": "the analysis of the band edges", "report": ["Our own script projected VASP's r²SCAN states of our DFT code's structure on free atoms' orbitals, made orthogonal by Löwdin's method, so counts and shares are approximate.", "States within 0.3 eV of the valence-band top: 99% F 2p. The highest filled state itself is 99% F 2p.", "States within 0.3 eV of the conduction-band bottom: 2% Hf 5d, 1% F 2p and 97% in other orbitals. The lowest empty state itself is 2% Hf 5d and 98% in other orbitals.", "The analysis covers only Hf 5d and F 2p, so any other shell, such as the s of Cs and Hf, counts among the other orbitals, however large its part."]}], "notes_on_the_results": {"notes": ["The highest energy at which Cs 5p holds most of the states is −4.95 eV, and the next band begins 1.30 eV above that.", "The rest of the states lies in shells that aren't named, such as most elements' outer s, or in no orbital, as between the atoms. At the conduction-band bottom it is so large that the named shells are a poor description. Most metals' empty p shells aren't projected on, so their neighbours' counts and shares take in part of that weight.", "The remaining notes are on the crystal's structure and ground state.", "The crystal's relaxation moved far from the starting structure."]}, "run_times": {"this_property": ["Our DFT code, r²SCAN single point with density of states (11 atoms, 5×5×5 k-mesh, 1,100-point k-mesh for the density of states): 57 s on 16 vCPUs (Intel Xeon)."]}}